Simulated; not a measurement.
{"material": "amorphous Al₇₆Hf₁₇Si₇ oxynitride with 8% N", "family": "amorphous high-κ oxides", "design": {"base": "Al", "second": "Si", "second_percent": 7, "third": "Hf", "third_percent": 17, "fourth": null, "fourth_percent": 0, "nitrogen": 8}, "nominal_atomic_percent": {"Al": 29.71, "Hf": 6.65, "N": 4.87, "O": 56.03, "Si": 2.74}, "method": "One cell of this glass, which learned potentials quenched from the melt and DFT then relaxed. One cell's values scatter about the glass's. Springs kept the hot anions from pairing. So fast a quench leaves more disorder than a real glass has, and the composition may really crystallise or unmix. VASP then calculated the cells in r²SCAN+rVV10 at one k-point, without spin. A cell counts as relaxed if no force is over 0.15 eV/Å. A learned potential proposes how the ions follow a strain or a field, and directions in which it slides are pinned. That can leave one cell's modulus a fifth too high. The moduli are Voigt's averages, an upper bound. Neighbours are counted within 1.32 times the cation's usual distance to its three nearest anions, and their means are over the cations. The mean bond length averages each kind of bond's median. The formation energy is from the elements' crystals and molecules, whose runs had their own cutoff and k-meshes, with no correction. The electrons' responses are plain r²SCAN's. The spectrum is of independent electrons on a finer mesh, with the empty bands raised by HSE06's shift. Tauc's line is fitted where α is 30,000 to 200,000 per cm, and no gap is given where it ends well below the cells' lowest transitions. The index is at 633 nm, from ε∞ in a finite field, with that spectrum's dispersion.", "check_against_measurements": {"summary": "Against measurements on dense films and bulk glasses of oxides and oxynitrides, this method's mean error, and its root-mean-square error in a change, were: density 1% low and 5% (45 cases); Young's modulus 18% low and 21% (29 cases); index 1% high and 3% (34 cases); dielectric constant κ 3% low and 37% (76 cases); Tauc gap 13% low and 23% (31 cases, and 1 with no value). Over amorphous materials of all sorts, they were 1% high and 2% for 50 bond lengths, and 1% high and 13% for 53 coordination numbers. No formation energy or thermal conductivity was compared.", "properties": {"density": {"bar": "met", "least_change_taken_as_resolved": "12%"}, "Young's modulus": {"bar": "missed, with an error in a change of 21% (23% among films), against a bar of 11% and 64% for predicting no change", "least_change_taken_as_resolved": "26%"}, "refractive index": {"bar": "missed, with an error in a change of 4.1% among films, against a bar of 3.5% and 19% for predicting no change", "least_change_taken_as_resolved": "7%"}, "dielectric constant κ": {"bar": "missed, with an error in a change of 37% (45% among films), against a bar of 15% and 90% for predicting no change", "least_change_taken_as_resolved": "57%"}, "Tauc gap": {"bar": "missed, with an error in a change of 23%, against a bar of 9% and 39% for predicting no change", "least_change_taken_as_resolved": "26%"}, "mean bond length": {"bar": "missed, with an error in a change of 2.7% among films, against a bar of 2% and 22% for predicting no change", "least_change_taken_as_resolved": "4%"}, "mean coordination number": {"bar": "missed, with an error in a change of 13% (15% among films), against a bar of 10% and 69% for predicting no change", "least_change_taken_as_resolved": "17%"}}}, "atoms_in_the_cell": {"Al": 31, "Hf": 6, "N": 5, "O": 57, "Si": 3}, "density_g_per_cm3": 4.334, "youngs_modulus_gpa": 150.853, "mean_coordination": 4.8, "mean_bond_length_angstrom": 1.873, "formation_energy_ev_per_atom": -3.098, "static_dielectric_constant": 9.779, "refractive_index": 1.78, "tauc_gap_ev": 5.319, "bulk_modulus_gpa": 110.431, "shear_modulus_gpa": 59.282, "electronic_dielectric_constant": 3.105, "hse06_gap_between_levels_at_gamma_ev": 4.804, "failures": [], "structure_from_the_learned_potential": {"cubic_cell_side_angstrom": 10.468, "positions_angstrom": {"Al": [[9.036, 8.806, 6.221], [1.362, 5.268, 9.394], [1.349, 0.405, 1.554], [6.674, 10.325, 0.53], [1.573, 8.778, 6.258], [4.447, 8.064, 7.828], [9.946, 8.238, 1.577], [10.022, 7.17, 4.028], [7.224, 3.986, 4.173], [7.068, 8.474, 2.67], [6.64, 10.306, 7.69], [9.821, 4.486, 1.926], [6.431, 6.696, 5.237], [5.411, 7.332, 0.622], [4.316, 1.792, 1.284], [4.28, 10.445, 9.653], [3.752, 2.772, 9.013], [7.442, 5.305, 1.876], [10.366, 3.086, 7.805], [3.703, 6.447, 5.669], [1.966, 1.097, 4.749], [1.486, 3.126, 0.779], [5.16, 9.419, 5.15], [1.646, 0.822, 7.898], [4.809, 5.83, 2.625], [4.462, 3.301, 3.761], [9.181, 1.941, 0.134], [2.03, 8.533, 9.895], [5.598, 2.057, 6.203], [10.373, 10.145, 3.875], [6.484, 1.148, 3.519]], "Hf": [[8.919, 4.852, 9.759], [9.677, 9.716, 8.97], [1.843, 4.698, 4.085], [2.551, 8.292, 2.969], [9.245, 5.45, 6.448], [8.92, 1.528, 5.757]], "N": [[10.436, 5.008, 8.148], [5.384, 6.738, 6.792], [4.904, 2.852, 10.434], [2.815, 2.726, 4.755], [4.258, 2.637, 7.25]], "O": [[2.069, 9.293, 1.04], [1.92, 6.849, 9.644], [0.367, 4.537, 0.278], [5.347, 4.764, 8.71], [1.626, 2.667, 7.279], [5.088, 1.966, 2.812], [0.425, 1.622, 0.457], [9.882, 8.356, 10.313], [0.886, 3.826, 2.534], [2.578, 1.851, 1.465], [8.885, 10.07, 5.018], [4.809, 0.177, 0.851], [4.73, 5.593, 0.707], [7.771, 5.819, 8.155], [9.412, 3.397, 6.285], [0.183, 1.305, 4.663], [3.666, 8.881, 9.224], [10.212, 9.998, 2.121], [6.119, 4.38, 2.782], [8.771, 3.26, 1.156], [7.799, 2.202, 4.188], [1.842, 0.026, 3.327], [4.969, 6.155, 4.392], [5.586, 0.646, 4.975], [9.117, 2.925, 9.11], [8.985, 5.926, 1.057], [6.654, 8.606, 0.818], [2.053, 0.071, 6.291], [7.412, 5.193, 5.485], [2.512, 6.611, 4.242], [8.094, 9.34, 7.631], [4.079, 7.543, 1.941], [3.646, 8.987, 4.485], [0.02, 8.668, 7.197], [7.026, 10.378, 2.43], [0.6, 8.619, 4.692], [2.828, 4.874, 6.121], [5.269, 9.455, 6.951], [6.001, 0.057, 9.256], [2.388, 3.776, 9.684], [3.072, 1.104, 9.05], [1.212, 9.893, 9.001], [3.528, 4.548, 2.921], [6.441, 6.75, 2.217], [7.001, 4.786, 0.153], [5.688, 3.327, 5.02], [7.11, 1.375, 6.917], [0.666, 7.267, 2.512], [8.747, 7.274, 5.511], [0.113, 5.646, 4.874], [10.212, 1.122, 7.663], [6.443, 8.381, 4.439], [8.591, 4.794, 3.218], [5.631, 7.285, 9.227], [2.929, 7.737, 6.781], [8.368, 0.402, 10.291], [8.776, 7.984, 2.919]], "Si": [[6.123, 6.091, 8.171], [5.447, 4.401, 10.32], [2.968, 3.246, 6.398]]}}, "structure_relaxed_by_dft": {"cubic_cell_side_angstrom": 10.444, "positions_angstrom": {"Al": [[9.008, 8.781, 6.2], [1.367, 5.246, 9.373], [1.334, 0.405, 1.545], [6.663, 10.304, 0.531], [1.572, 8.753, 6.231], [4.428, 8.046, 7.812], [9.917, 8.198, 1.559], [9.995, 7.142, 4.013], [7.222, 3.968, 4.173], [7.051, 8.457, 2.66], [6.622, 10.278, 7.68], [9.804, 4.486, 1.928], [6.416, 6.676, 5.218], [5.387, 7.326, 0.61], [4.303, 1.778, 1.292], [4.264, 10.41, 9.644], [3.749, 2.761, 8.997], [7.424, 5.295, 1.873], [10.339, 3.087, 7.791], [3.692, 6.44, 5.654], [1.972, 1.093, 4.729], [1.483, 3.122, 0.788], [5.145, 9.401, 5.14], [1.651, 0.822, 7.873], [4.786, 5.842, 2.614], [4.498, 3.338, 3.727], [9.145, 1.944, 0.136], [2.006, 8.508, 9.868], [5.59, 2.045, 6.19], [10.341, 10.122, 3.86], [6.482, 1.146, 3.513]], "Hf": [[8.902, 4.858, 9.737], [9.655, 9.697, 8.932], [1.847, 4.689, 4.079], [2.527, 8.287, 2.961], [9.225, 5.442, 6.437], [8.908, 1.521, 5.76]], "N": [[10.418, 5.003, 8.128], [5.369, 6.728, 6.773], [4.912, 2.831, 10.413], [2.83, 2.723, 4.738], [4.253, 2.621, 7.24]], "O": [[2.06, 9.271, 1.032], [1.928, 6.822, 9.633], [0.366, 4.531, 0.281], [5.328, 4.75, 8.69], [1.62, 2.663, 7.258], [5.092, 1.967, 2.806], [0.414, 1.624, 0.459], [9.891, 8.333, 10.271], [0.885, 3.808, 2.532], [2.568, 1.844, 1.47], [8.858, 10.047, 5.002], [4.791, 0.161, 0.866], [4.719, 5.583, 0.707], [7.754, 5.816, 8.13], [9.388, 3.396, 6.27], [0.187, 1.299, 4.657], [3.648, 8.854, 9.208], [10.185, 9.967, 2.106], [6.096, 4.363, 2.787], [8.738, 3.27, 1.157], [7.794, 2.197, 4.177], [1.837, 0.019, 3.312], [4.952, 6.133, 4.381], [5.584, 0.643, 4.963], [9.088, 2.926, 9.09], [8.966, 5.931, 1.061], [6.643, 8.584, 0.811], [2.046, 0.067, 6.271], [7.389, 5.176, 5.477], [2.499, 6.607, 4.237], [8.066, 9.302, 7.611], [4.067, 7.532, 1.939], [3.63, 8.965, 4.483], [0.019, 8.634, 7.173], [7.019, 10.354, 2.421], [0.594, 8.598, 4.672], [2.826, 4.866, 6.109], [5.247, 9.436, 6.938], [5.981, 0.052, 9.243], [2.388, 3.76, 9.669], [3.062, 1.098, 9.039], [1.211, 9.872, 8.967], [3.513, 4.551, 2.894], [6.426, 6.733, 2.218], [6.987, 4.79, 0.151], [5.689, 3.319, 5.018], [7.1, 1.365, 6.907], [0.663, 7.234, 2.5], [8.722, 7.251, 5.484], [0.119, 5.628, 4.865], [10.181, 1.117, 7.643], [6.423, 8.363, 4.428], [8.569, 4.792, 3.215], [5.611, 7.269, 9.207], [2.916, 7.713, 6.774], [8.344, 0.401, 10.264], [8.754, 7.965, 2.91]], "Si": [[6.102, 6.078, 8.146], [5.435, 4.386, 10.298], [2.975, 3.235, 6.38]]}}, "run_times": ["melt and quench on the learned potential PET-MAD-S 1.6 (with VASP's single points, to correct its pressure), 6 runs (97 to 105 atoms): 3,101 to 8,051 s each on 4 vCPUs (AMD EPYC, Intel Xeon).", "r²SCAN+rVV10 relaxation in VASP, 6 runs (97 to 105 atoms): 232 to 322 s each on 16 vCPUs (AMD EPYC, Intel Xeon).", "r²SCAN response to a field in VASP, 4 runs (97 to 105 atoms): 592 to 923 s each on 16 vCPUs (AMD EPYC, Intel Xeon).", "r²SCAN+rVV10 force constants in VASP, 4 runs (97 to 105 atoms): 379 to 662 s each on 16 vCPUs (AMD EPYC, Intel Xeon).", "r²SCAN+rVV10 elastic constants in VASP, 6 runs (97 to 105 atoms): 525 to 1,143 s each on 16 vCPUs (AMD EPYC, Intel Xeon).", "HSE06 levels in VASP, 4 runs (97 to 105 atoms): 107 to 154 s each on 16 vCPUs (AMD EPYC, Intel Xeon).", "r²SCAN optical spectrum in VASP, 4 runs (97 to 105 atoms): 232 to 688 s each on 16 vCPUs (AMD EPYC, Intel Xeon)."]}